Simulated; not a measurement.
{"formula": "KLiMg2Br6", "space_group": "C2/c", "property": "electric field gradients and quadrupole couplings", "method": {"name": "r²SCAN+rVV10", "program": "dft", "known_error": "In our tests on 74 crystals, 83 quadrupole couplings of various elements lay typically 10% from the measured ones, and within 25% four times in five, though small ones can be far off."}, "notes": ["The gradients are for atoms at rest. Vzz is the tensor's principal value of largest size. A coupling is the size of eQVzz/h, for the isotope's tabulated quadrupole moment Q (Stone, IAEA, INDC(NDS)-0833, 2021). A site's number counts its element's sites in the structure's order.", "The remaining notes are on the crystal's structure and ground state.", "The gap of a halide in r²SCAN+rVV10 is typically 25 to 35% too narrow, by our tests."], "caution": "Some of these results are doubtful; see the notes after them.", "values": {"sites": {"K": {"Vzz_1e21_V_per_m2": -1.42, "asymmetry": 0.18, "isotope": "39K", "quadrupole_coupling_size_MHz": 2.08, "highest_NQR_line_MHz": 1.04}, "Li": {"Vzz_1e21_V_per_m2": -0.062, "asymmetry": 0.21, "isotope": "7Li", "quadrupole_coupling_size_MHz": 0.06, "highest_NQR_line_MHz": 0.03}, "Mg": {"Vzz_1e21_V_per_m2": 0.59, "asymmetry": 0.97, "isotope": "25Mg", "quadrupole_coupling_size_MHz": 2.84, "highest_NQR_line_MHz": 0.756}, "Br1": {"Vzz_1e21_V_per_m2": 15.3, "asymmetry": 0.35, "Vzz_axis": "towards a neighbouring Mg", "isotope": "79Br", "quadrupole_coupling_size_MHz": 114, "highest_NQR_line_MHz": 58.2}, "Br2": {"Vzz_1e21_V_per_m2": 13.9, "asymmetry": 0.13, "Vzz_axis": "towards a neighbouring Mg", "isotope": "79Br", "quadrupole_coupling_size_MHz": 104, "highest_NQR_line_MHz": 52.1}, "Br3": {"Vzz_1e21_V_per_m2": -15.0, "asymmetry": 0.98, "isotope": "79Br", "quadrupole_coupling_size_MHz": 112, "highest_NQR_line_MHz": 64.3}}}, "structure": {"cell": {"a": 14.064, "b": 12.503, "c": 7.814, "beta": 111.47}, "sites": [["K", "4e", 0, 0.148, 0.25], ["Li", "4e", 0, 0.8122, 0.25], ["Mg", "8f", 0.1894, 0.4299, 0.2033], ["Br", "8f", 0.127, 0.2603, 0.0402], ["Br", "8f", 0.1207, 0.0622, 0.6628], ["Br", "8f", 0.1285, 0.4182, 0.4742]], "relaxed_in": "r²SCAN+rVV10", "starting_structure": "a calculated one from the Alexandria database"}, "ground_state": {"method": "r²SCAN+rVV10", "program": "dft", "energy_above_hull_meV_per_atom": 94, "magnetic_order": "none"}, "notes_on_the_results": {"notes": ["By Löwdin's projections, Br1's p orbital along the axis of Vzz holds 1.85 electrons, and the two across it 1.96 each on average; Br2's p orbital along the axis of Vzz holds 1.86 electrons, and the two across it 1.95 each on average; Br3's p orbital along the axis of Vzz holds 1.98 electrons, and the two across it 1.88 each on average. These counts move charge from anions to cations, so they compare only between sites with like neighbours, and to about 0.03 electron. In our tests an imbalance of under 0.2 electron followed the gradient poorly.", "Where the asymmetry is near 1, Vzz's sign and axis say little."]}, "run_times": {"this_property": ["r²SCAN+rVV10 single point with electric field gradients (20 atoms, 75 k-points): 7 s on 16 vCPUs (AMD EPYC).", "r²SCAN+rVV10 single point (20 atoms, 75 k-points): 24 s on 16 vCPUs (Intel Xeon).", "Together these used 8.3 vCPU-minutes."]}}